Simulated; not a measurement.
{"formula": "MnPt5Se", "space_group": "P4/mmm", "property": "magnetic ground state among collinear orders", "method": {"name": "r²SCAN", "program": "dft", "known_error": "On metals of V to Ni other than oxides and halides in our tests, it told rightly whether a magnet has a net moment or is an antiferromagnet in 82 of 96, made strong magnets' net moments 14% too large on average, and gave moments to 13 of 22 that have no magnetic order. Its competing phases and elements may have used any of our builds. Put on one zero, their energies agreed within 0.13 meV per atom in nine of ten, but about one magnetic run in fifty ended in another state."}, "notes": ["The moments are spins alone, and a site's is that within a sphere whose radius is about 0.4 of its atom's shortest bond.", "A label such as Pt1 counts that element's sites, in the structure's order.", "The values with spin–orbit coupling rest on a further run, with no atom moved and the spins started along c. All the others leave it out.", "Plain r²SCAN's moments in the antiferromagnetic metals that we tested were about right where the measured ones are large, but 1 to 2 μB too high where those are about 2 μB or less. Plain r²SCAN also gives moments, small or large, to many metals that have no magnetic order."], "caution": "Some of these results are doubtful; see the notes after them.", "values": {"magnetic_order": "antiferromagnetic", "kind_of_order_is_decided_in_this_method": true, "net_moment_μB_per_formula_unit": 0.0, "site_moments_μB": {"Mn": [4.2, -4.2], "Pt1": [0.14, -0.14], "Pt2": [0.12, -0.12]}, "with_spin_orbit": {"sizes_of_spin_moments_μB": {"Mn": 4.18}}, "without_it_on_the_same_k_points": {"sizes_of_spin_moments_μB": {"Mn": 4.2}}, "list_of_orders": [{"order": "the ground state's order (spins opposed in none of the Mn–Mn pairs at 3.93 Å and all at 7.37 Å)", "energy_meV_per_magnetic_atom": -7.8}, {"order": "parallel spins", "energy_meV_per_magnetic_atom": 0}, {"order": "spins opposed in half of the Mn–Mn pairs at 3.93 Å and half at 7.37 Å", "energy_meV_per_magnetic_atom": 6.9}, {"order": "spins opposed in half of the Mn–Mn pairs at 3.93 Å and none at 7.37 Å", "energy_meV_per_magnetic_atom": 7.1}, {"order": "spins opposed in all of the Mn–Mn pairs at 3.93 Å and none at 7.37 Å", "energy_meV_per_magnetic_atom": 48}]}, "structure": {"cell": {"a": 3.928, "c": 7.37}, "sites": [["Mn", "1a", 0, 0, 0], ["Pt", "1c", 0.5, 0.5, 0], ["Pt", "4i", 0, 0.5, 0.2648], ["Se", "1d", 0.5, 0.5, 0.5]], "relaxed_in": "r²SCAN", "starting_structure": "a calculated one from the Open Quantum Materials Database"}, "ground_state": {"method": "r²SCAN", "program": "dft", "energy_above_hull_meV_per_atom": 144}, "notes_on_the_results": {"notes": ["By their coarse meshes of k-points, the list's energies can be several meV off.", "Spins are parallel out to 5.55 Å, and opposed in all of the Mn–Mn pairs at 7.37 Å and in none at 7.86 Å. The spins form alternating (001) layers, 7.4 Å apart.", "This is the lowest state found from seven collinear starts. The list's distances and energies, per Mn, are from rougher runs with fewer k-points, on the structure relaxed from parallel spins. With the full k-points, and relaxed only where that promised a gain, this state lies 9.4 meV per Mn below parallel spins. Relaxing this order promised next to no gain, so its structure is the one to which the parallel start relaxed. The list leaves out further states, from +10.9 up."]}}